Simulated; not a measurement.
{"formula": "SrPd2Ga4", "space_group": "Pnma", "property": "orbital make-up of the electronic states", "method": {"name": "r²SCAN, with Löwdin's projections of the states", "program": "our DFT code", "known_error": "In our tests on 61 crystals, our DFT code and VASP agreed within 0.05 eV on a centre and 1 point on a share nine times in ten, but another choice of orbitals often changes a share by 10 to 60% of itself, and typically moves a centre by 0.1 eV, or by 0.3 for an early metal's d and 0.7 for a metal's p."}, "notes": ["Our DFT code projects the states on free atoms' orbitals, made orthogonal by Löwdin's method, and our own script averages over energy, so counts and shares are approximate.", "A shell's centre is the mean energy of the middle 80% of its filled states, over all its element's atoms, and its marks are the means around their 10% and 90% points. Its count includes its share of the bonds, so a formally empty shell has one too.", "Energies are from the Fermi level, and states are counted down to −12 eV, or −17 for Ga 4s and Ga 4p. A shell may have gaps between its marks, so its centre is a mean and needn't be a level. Weight in a distant band can pull a mark far out, and the centre too.", "Densities of states are of both spins, and are converged to about 5%, except beside narrow peaks and in dips. Those at the Fermi level are averaged over about 0.1 eV, so beside a steep edge they take in its tail.", "The rest of the states lies in shells that aren't named, such as most elements' outer s, or in no orbital, as between the atoms. Most metals' empty p shells aren't projected on, so their neighbours' counts and shares take in part of that weight.", "The empty d shell of Sr is projected on for the shares, and not for the counts.", "The d shell of Sr is wide enough to take in part of the neighbours' states, so its weight at the Fermi level can be too high."], "values": {"filled_shells": {"Pd 4d": {"electrons_per_atom": 9.3, "centre_eV": -3.64, "lower_mark_eV": -5.3, "upper_mark_eV": -2.2}, "Ga 4s": {"electrons_per_atom": 1.2, "centre_eV": -6.34, "lower_mark_eV": -9.5, "upper_mark_eV": -1.6}, "Ga 4p": {"electrons_per_atom": 2.2, "centre_eV": -3.29, "lower_mark_eV": -7.9, "upper_mark_eV": -0.5}}, "states_at_the_fermi_level_per_eV_per_atom": 0.3, "mean_states_per_eV_per_atom_in_ranges_from_the_fermi_level": {"−1.5 to 0 eV": 0.4, "−0.3 to 0 eV": 0.35, "0 to 0.3 eV": 0.32, "0 to 1.5 eV": 0.31}, "shares_at_the_fermi_level_percent": {"Ga 4p": 55, "Sr 4d": 16, "Pd 4d": 15, "Ga 4s": 8, "the rest": 6}, "states_at_the_fermi_level_per_eV_per_atom_of_its_element": {"Sr 4d": 0.33, "Pd 4d": 0.16, "Ga 4s": 0.044, "Ga 4p": 0.29}}, "structure": {"cell": {"a": 17.465, "b": 4.219, "c": 7.249}, "sites": [["Sr", "4c", 0.1157, 0.25, 0.0211], ["Pd", "4c", 0.2353, 0.25, 0.5517], ["Pd", "4c", 0.4646, 0.25, 0.8414], ["Ga", "4c", 0.0952, 0.25, 0.4947], ["Ga", "4c", 0.2994, 0.25, 0.2364], ["Ga", "4c", 0.3129, 0.25, 0.8502], ["Ga", "4c", 0.4554, 0.25, 0.2209]], "relaxed_in": "r²SCAN", "starting_structure": "a calculated one from the Alexandria database"}, "ground_state": {"method": "r²SCAN", "program": "our DFT code", "energy_above_hull_meV_per_atom": 32, "magnetic_order": "none"}, "notes_on_the_results": {"notes": ["Within 1.5 eV of the Fermi level the density of states, per eV and atom and averaged over about 0.1 eV, is highest (0.50) at −1.05 eV. Within 1.5 eV of the Fermi level it is lowest (0.28) at the upper end of that range."]}, "run_times": {"this_property": ["Our DFT code, r²SCAN single point with density of states, 2 runs (28 atoms, 135 k-points, 576-point k-mesh for the density of states): 5.2 to 5.3 min each on 16 vCPUs (Intel Xeon).", "Of these, the runs added for the analysis of the shells (methods run: r²SCAN) used 84 vCPU-minutes.", "Of these, the runs added for the analysis of the Fermi level (methods run: r²SCAN) used 84 vCPU-minutes.", "A calculation may also rest on runs that weren't added for it."]}}